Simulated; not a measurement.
{"formula": "LuTaO4", "space_group": "C2/c", "property": "point defect", "of": {"defect": "F on O's site", "site": ["O", "8f", 0.1612, 0.2887, 0.6608]}, "method": {"name": "HSE06 supercell at one k-point, with the atoms held where r²SCAN left them after a search in PBEsol, and corrected for its size", "program": "VASP 6.6.1, with our DFT code for the band gap and the permittivities, and pydefect 0.10.1 for the correction", "known_error": "Twenty donors' levels were 0.13 eV from measured ones on average, but the eight deeper than 0.1 eV were 0.3 off and the worst 1.2."}, "notes": ["Only the nearest neighbours are listed, so longer bonds may be left out.", "The remaining notes are on the crystal's structure and ground state.", "In a wide-gap oxide of Ti, V, Nb, Ta, Mo or W, the gap in r²SCAN is typically 0 to 15% below the measured edge of absorption, by our tests."], "caution": "Some of these results are doubtful; see the notes after them.", "structure": {"cell": {"a": 6.918, "b": 10.831, "c": 5.025, "beta": 131.04}, "sites": [["Lu", "4e", 0, 0.1314, 0.25], ["Ta", "4e", 0, 0.6033, 0.25], ["O", "8f", 0.1612, 0.2887, 0.6608], ["O", "8f", 0.246, 0.4684, 0.2173]], "relaxed_in": "r²SCAN", "starting_structure": "a calculated one from the Materials Project"}, "values": {"host_band_gap_eV": 5.72, "stable_charges": [1, 0, -1], "transition_levels": [{"charges": "+1/0", "above_valence_band_eV": 4.75, "below_conduction_band_eV": 0.97}, {"charges": "0/-1", "above_valence_band_eV": 4.92, "below_conduction_band_eV": 0.8}]}, "ground_state": {"method": "r²SCAN", "program": "our DFT code", "energy_above_hull_meV_per_atom": 0, "magnetic_order": "none"}, "notes_on_the_results": {"notes": ["Charges from +1 to −1 were calculated, in a supercell of 60 atoms whose images lie 9.7 Å apart. There, at one mean-value k-point, away from Γ, VASP relaxed ten defect structures with PBEsol, and then, with r²SCAN, the best at each charge that the defect held. A relaxation stops, often at its first step in the second functional, once it is predicted to gain under 4 meV more in the first or 8 meV in the second, and that gain is counted. One that runs out of steps may have up to 50 meV left. The size correction (after Kumagai and Oba) uses a static permittivity of 14 to 29 by axis. Of two sites it is on the one that is lowest at a charge of +1, by 0.27 eV in PBEsol. Its other charges were started only there, and on another site its levels may differ.", "VASP then ran HSE06 on four of the defect's structures and on the perfect cell, with the atoms held. Those are the states that were stable in r²SCAN or might become so, and the hybrid hasn't tested any other charge. The valence-band top is the perfect cell's highest level, moved by r²SCAN's step from its k-point to the true top, and the gap of 5.7 eV is HSE06's by our DFT code. These values leave out spin–orbit coupling, which narrows the ground state's gap by 0.05 eV.", "As the Fermi level rises through the gap, the defect's charge goes from +1 to 0, then −1. (+1/0) lies 4.75 eV above the valence-band top and 0.97 eV below the conduction-band bottom. (0/−1) lies 4.92 eV above the valence-band top and 0.80 eV below the conduction-band bottom.", "Counting from the valence-band top, the study from r²SCAN's energies, in the same gap, has (+1/0) at 4.39 eV; (0/−1) unsettled at 5.27 eV. That study's energy at a charge of 0 isn't plain r²SCAN's, whose self-interaction tends to spread a carrier. The trapped electron's energy is taken from its orbital, as calculated in the same structure without that carrier.", "At a charge of +1, it has 1 Ta at 2.04 Å and 2 Lu at 2.36 to 2.40 Å, where O had 1 Ta at 1.86 Å and 2 Lu at 2.25 to 2.32 Å. At a charge of 0, with one unpaired electron and 85% of the atoms' spin on one Ta, it has 1 Ta at 2.09 Å and 2 Lu at 2.30 to 2.34 Å, where O had 1 Ta at 1.86 Å and 2 Lu at 2.25 to 2.32 Å. At a charge of −1, it has 1 Ta at 2.25 Å, 2 Lu at 2.28 to 2.44 Å and 3 O at 2.59 to 2.73 Å, where O had 1 Ta at 1.86 Å, 2 Lu at 2.25 to 2.32 Å and 3 O at 2.67 to 2.75 Å.", "With self-interaction taken out, the study in r²SCAN traps an electron 1.33 eV from the conduction-band bottom, at a charge of 0. Methods can differ by half an eV or more on such a carrier, even on one structure.", "The charge 0 is stable by only 0.08 eV, which is within this method's error, so it may not be stable at all. In the study in r²SCAN, the last electron at a charge of −1 is bound hardly more deeply, if at all, than one that traps itself in the perfect crystal, which gains 0.64 eV with its self-interaction avoided. So it may belong or pass to the host, and that charge may not be stable. In such a compound of Ta, HSE06's gap may be too wide as well as too narrow, and the levels' depths err with it.", "Another form of this crystal is 3 meV per atom lower, so this one may be unstable to a distortion that this supercell can't hold."]}, "run_times": {"this_property": ["Our DFT code, r²SCAN single point (12 atoms, 75 k-points): 8 s on 4 vCPUs (AMD EPYC).", "Our DFT code, HSE06 single point with band energies (12 atoms, 45 k-points, bands at 4 k-points): 45 s on 16 vCPUs (AMD EPYC).", "Our DFT code, r²SCAN single point with band energies (12 atoms, 147 k-points, bands at 4 k-points): 12 s on 4 vCPUs (AMD EPYC).", "Our DFT code, r²SCAN DFPT Γ-point phonons, permittivity and Born charges with their ground state (12 atoms, 75 k-points, further k-points of its own for the field's response): 20 s on 16 vCPUs (AMD EPYC).", "pydefect, finite-size charge corrections, 14 runs: 2 to 3 s each on 4 vCPUs (AMD EPYC), summing to 37 s.", "Its runs, timed or not, include those on the perfect crystal, and the semilocal search for the defect's structures."]}}